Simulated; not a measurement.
{"formula": "Na2TiV2S6", "space_group": "C2/m", "property": "plasma frequency and Fermi velocity", "method": {"name": "r²SCAN", "program": "The DFT code and BoltzTraP2 26.3.1", "known_error": "In our tests on 28 metals, its plasma frequencies missed the measured ones by 13% in the median and were mostly too high, most of all in the magnets Fe and FeSn, at 1.7 and 2.6 times the measured."}, "notes": ["BoltzTraP2 interpolated the bands from 728 irreducible k-points. The sums over the Fermi surface are at 300 K, without spin–orbit coupling. The plasma frequency is Drude's, unscreened. All electrons are taken to have one mean free path λ, which isn't calculated. Correlations that make electrons heavier are left out.", "These are the figures of the magnetic order that is given, and can change much with that order.", "The remaining notes are on the crystal's structure and ground state.", "r²SCAN can give a metal moments that are too large, or that the real one lacks, and can choose the wrong order."], "caution": "Some of these results are doubtful; see the notes after them.", "structure": {"cell": {"a": 6.063, "b": 10.361, "c": 7.011, "beta": 105.73}, "sites": [["Na", "4g", 0, 0.1728, 0], ["Ti", "2c", 0, 0, 0.5], ["V", "4h", 0, 0.3464, 0.5], ["S", "4i", 0.2675, 0, 0.2868], ["S", "8j", 0.227, 0.1685, 0.7002]], "relaxed_in": "r²SCAN", "starting_structure": "a calculated one from the Alexandria database"}, "values": {"plasma_frequency_eV": 0.57, "rms_fermi_velocity_1e5_m_per_s": 1.29, "resistivity_times_mean_free_path_1e-16_ohm_m2": 244, "lowest_plasma_frequency_eV": 0.18, "highest_plasma_frequency_eV": 0.88, "resistivity_times_mean_free_path_along_best_axis_1e-16_ohm_m2": 113, "resistivity_times_mean_free_path_along_worst_axis_1e-16_ohm_m2": null, "spin_polarisation_of_current_percent": 100}, "ground_state": {"method": "r²SCAN", "program": "dft", "energy_above_hull_meV_per_atom": 0, "magnetic_order": "ferromagnetic", "kind_of_order_is_decided_in_this_method": false}, "notes_on_the_results": {"notes": ["The plasma frequency is 0.88 eV along a, 0.39 along b and 0.18 normal to the ab plane, with a root mean square of 0.57.", "The resistivity times λ is 113 × 10⁻¹⁶ Ω m² at 3° from a, 386 along b and 1200 at 3° from the normal to the ab plane, with a harmonic mean of 244. A product of over 999 isn't given as a value, since it is only rough, and the k-mesh's noise can make it far too low.", "The mean plasma frequency is 0.57 eV for the majority spin and 0.00 eV for the minority spin, which add in squares. In these sums the two spins have 0.14 and 0.00 states per eV and atom. With one relaxation time, the current's spin polarisation is 100%, in favour of the majority spin.", "A plasma frequency under 0.2 eV may be mostly the k-mesh's noise.", "In this method it has few carriers, whose number rests on a slight overlap of the bands, so these figures are only rough.", "The remaining notes are on the crystal's structure and ground state.", "The magnetic order is undecided, since the lowest states are too close to rank with confidence.", "The ground state's bands, in r²SCAN, touch or overlap only slightly, and that functional can close a real gap."]}, "run_times": {"this_property": ["r²SCAN single point with band energies, 5 runs (11 atoms, 450 k-points, spin-polarised): from 21 s (bands at 728 k-points) to 66 s (bands at 320 k-points) on 16 vCPUs, summing to 3.2 min.", "BoltzTraP2, band interpolation and Boltzmann transport, 3 runs (11 atoms, 4 bands): from 3 s (107 irreducible k-points) to 4 s (728 irreducible k-points) on 4 vCPUs (AMD EPYC), summing to 10 s.", "Together these used 52 vCPU-minutes."]}}